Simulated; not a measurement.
{"formula": "TlLa2Cl7", "space_group": "C2/m", "property": "relaxed structure and formation energy", "method": {"name": "r²SCAN+rVV10", "program": "our DFT code"}, "notes": ["A learned potential took the relaxation's first steps, and DFT finished it. No distortion of lower symmetry was looked for, except any that an order of spins or orbitals brings, so the crystal may be unstable against one.", "The values with spin–orbit coupling rest on a further run, with no atom moved. All the others leave it out. In our tests on six compounds, our DFT code and VASP differed by 0.01 eV per atom on average in the coupling's effect on the formation energy.", "The hull is built from a list of measured and predicted phases of these elements, in the same method. Most of those were relaxed by a learned potential and then loosely by DFT, which in a few left the potential's cell as it was.", "Without spin–orbit coupling, which lowers free atoms of Tl, Pb, Bi and Po, the cohesive energy is too high.", "A label such as Cl1 counts that element's sites, in the structure's order.", "Our list of phases has no other structure of this formula, so none was compared.", "Without spin–orbit coupling, the gap in r²SCAN+rVV10 of a halide of Tl or Pb is typically about 10% too narrow.", "With spin–orbit coupling a gap in r²SCAN+rVV10 is usually too narrow, so it needn't be nearer the real one than the gap without."], "structure": {"cell": {"a": 13.916, "b": 8.856, "c": 5.518, "beta": 99.75}, "sites": [["Tl", "2a", 0, 0, 0], ["La", "4i", 0.3001, 0, 0.5053], ["Cl", "2d", 0, 0.5, 0.5], ["Cl", "4i", 0.2646, 0, 0.9896], ["Cl", "8j", 0.1325, 0.1933, 0.4196]], "relaxed_in": "r²SCAN+rVV10", "before_relaxation": {"source": "a calculated one from the Alexandria database", "space_group": "C2/m", "cell": {"a": 14.216, "b": 8.907, "c": 5.588, "beta": 99.62}, "sites": [["Tl", "2a", 0, 0, 0], ["La", "4i", 0.3019, 0, 0.503], ["Cl", "2d", 0, 0.5, 0.5], ["Cl", "4i", 0.2762, 0, 0.9917], ["Cl", "8j", 0.1362, 0.1926, 0.4157]]}}, "values": {"formation_energy_eV_per_atom": -2.44, "energy_above_hull_meV_per_atom": 110, "cohesive_energy_eV_per_atom": 4.44, "band_gap_eV": 4.54, "gap_is_direct": false, "least_direct_gap_eV": 4.56, "density_g_per_cm3": 3.62, "volume_Å3_per_atom": 33.51, "magnetic_order": "none", "formation_energy_with_spin_orbit_eV_per_atom": -2.421, "band_gap_with_spin_orbit_eV": 4.34, "least_direct_gap_with_spin_orbit_eV": 4.34, "dimensions_of_bonding": 3, "is_polar": false, "nearest_neighbours_Å": {"La–Cl": 2.79, "Tl–Cl": 3.2}, "neighbours": {"Tl": "6 Cl (4 at 3.20 and 2 at 3.69 Å) [4 more Cl at 4.31 Å]", "La": "7 Cl at 2.79 to 2.88 Å", "Cl1": "2 La at 2.79 Å (180° apart)", "Cl2": "2 La at 2.80 Å (160° apart) and 1 Tl at 3.69 Å", "Cl3": "2 La at 2.87 and 2.88 Å (108° apart) and 1 Tl at 3.20 Å"}, "lowest_mixture_of_other_formulas": [{"formula": "TlLaCl4", "space_group": "Pnma", "share_of_atoms": 0.6, "formation_energy_eV_per_atom": -2.336, "structure_is_from": "Alexandria"}, {"formula": "LaCl3", "space_group": "P6_3/m", "share_of_atoms": 0.4, "formation_energy_eV_per_atom": -2.871, "structure_is_from": "the Materials Project"}], "energy_above_that_mixture_meV_per_atom": 110}, "notes_on_the_results": {"notes": ["Through its 6 Cl, Tl shares faces with 2 La, and corners with 6 La. Through its 7 Cl, La shares a face with 1 Tl, edges with 2 La, and corners with 3 Tl and 3 La.", "The formation energy is relative to hcp Tl, double hcp La and Cl₂ molecules.", "No moments survive from a start with parallel spins.", "The band gap is indirect, from Γ to the zone-boundary point k = (1, 0, −0.5). The least direct gap lies at the zone-boundary point k = (0, 0, 0.5). Here k is in the reciprocal axes of the conventional cell."], "on_the_method": {"known_error": "On compounds with a large volume per atom in our tests, it missed measured formation enthalpies by 0.06 eV per atom and volumes by 1.7% on average. Its competing phases and elements may have used any of our builds. Put on one zero, their energies agreed within 0.13 meV per atom in nine of ten, but about one magnetic run in fifty ended in another state."}}, "run_times": {"relaxation_and_ground_state": ["The learned potential PET-MAD, first guess at the structure, which DFT may not use (10 atoms): 10 s on 4 vCPUs (AMD EPYC).", "Our DFT code, r²SCAN+rVV10 single point, 2 runs (10 atoms): 7 s (30 k-points, spin-polarised) and 9 s (24 k-points) on 4 vCPUs.", "Our DFT code, r²SCAN+rVV10 relaxation, 2 runs (10 atoms): 10 s (30 k-points, 6 steps) and 11 s (135 k-points, 2 steps) on 16 vCPUs (Intel Xeon).", "Our DFT code, r²SCAN+rVV10 single point with band energies, 2 runs (10 atoms, 30 k-points): 8 s (bands at 49 k-points) and 12 s (bands at 81 k-points) on 16 vCPUs (Intel Xeon).", "Our DFT code, r²SCAN+rVV10+SOC single point with band energies, 2 runs (10 atoms, 24 k-points): 13 s (with a search for the band edges over many further k-points) and 17 s (bands at 11 k-points) on 16 vCPUs (Intel Xeon).", "Together these used 21 vCPU-minutes."]}}